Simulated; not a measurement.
{"formula": "Mg3Rh3Sn", "space_group": "R-3m", "property": "Mössbauer parameters", "of": {"nucleus": "119Sn"}, "method": {"name": "r²SCAN", "program": "dft", "known_error": "In our tests its isomer shifts missed 27 measured ones by 0.12 mm/s on average, and its splittings were typically a quarter off, and too large for tin(II)."}, "notes": ["The parameters are for atoms at rest. Velocities are for the γ ray of 23.87 keV. The splitting has the sign of eQVzz, for the excited level's tabulated quadrupole moment Q of −132 mb (Stone, IAEA, INDC(NDS)-0833, 2021).", "The isomer shift is against CaSnO₃ or SnO₂, from the density at the nucleus by a straight line that is fitted to the measured shifts of 27 sites. How well it ranks similar crystals hasn't been tested.", "Spin–orbit coupling is left out, which can move the gradients at and beside Sn. In our tests it moved some heavy elements' by next to nothing, and Bi's in Bi₂Se₃ by over half."], "structure": {"cell": {"a": 8.756, "c": 5.388}, "sites": [["Mg", "9d", 0.5, 0, 0.5], ["Rh", "9e", 0.5, 0, 0], ["Sn", "3b", 0, 0, 0.5]], "relaxed_in": "r²SCAN", "starting_structure": "a calculated one from the Alexandria database"}, "values": {"sites": {"Sn": {"isomer_shift_mm_per_s": 1.48, "quadrupole_splitting_mm_per_s": -1.22, "Vzz_1e21_V_per_m2": 14.7, "asymmetry": 0, "Vzz_axis": "along c"}}}, "ground_state": {"method": "r²SCAN", "program": "dft", "energy_above_hull_meV_per_atom": 7, "magnetic_order": "none"}, "notes_on_the_results": {"notes": ["By Löwdin's projections, Sn's valence shell holds 1.42 s and 3.15 p electrons, of which the p orbital along the axis of Vzz holds 1.03 electrons, and the two across it 1.06 each on average. These counts move charge from anions to cations, so they compare only between sites with like neighbours, and to about 0.03 electron. In our tests an imbalance of under 0.2 electron followed the gradient poorly. In a few test crystals an s electron was worth about +3.6 mm/s of shift, and a p electron −0.4."]}, "run_times": {"this_property": ["r²SCAN single point with electric field gradients (7 atoms, 15×15×15 k-mesh): 11 s on 16 vCPUs (AMD EPYC).", "r²SCAN single point with electric field gradients (7 atoms, 12×12×12 k-mesh): 24 s on 4 vCPUs (AMD EPYC).", "r²SCAN single point (7 atoms, 9×9×9 k-mesh): 17 s on 4 vCPUs (AMD EPYC).", "Together these used 5.7 vCPU-minutes."]}}